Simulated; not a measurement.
{"formula": "SrMoO4", "space_group": "I4_1/a", "property": "point defect", "of": {"defect": "Nb on Mo's site"}, "method": {"name": "DD-RSH-CAM supercell at one k-point, with the atoms held where r²SCAN left them after a search in PBEsol, and corrected for its size", "program": "VASP 6.6.1, with our DFT code for the band gap and the permittivities, and pydefect 0.10.1 for the correction", "known_error": "Four deep acceptors' levels were 0.4 to 1.2 eV deeper than measured."}, "notes": ["Charges from +3 to −1 were calculated, in a supercell of 60 atoms whose images lie 10.4 Å apart. There, at one mean-value k-point, away from Γ, VASP relaxed 16 defect structures with PBEsol, and then, with r²SCAN, the best at each charge that the defect held. A relaxation stops, often at its first step in the second functional, once it is predicted to gain under 4 meV more in the first or 8 meV in the second, and that gain is counted. One that runs out of steps may have up to 50 meV left. The size correction (after Kumagai and Oba) uses a static permittivity of 7.9 to 9.9 by axis.", "Where Nb has a partly filled d or f shell, its levels are less sure, since its structures and spins are r²SCAN's, and a hybrid too can misplace such a shell.", "This Nb has no valence electron left to give once the defect's charge is −1, so at +1 the further holes are on the host's atoms, some of which may have formed a new bond. Only the nearest neighbours are listed, so longer bonds may be left out.", "The remaining notes are on the crystal's structure and ground state.", "In a wide-gap oxide of Ti, V, Nb, Ta, Mo or W, the gap in r²SCAN is typically 0 to 15% below the measured edge of absorption, by our tests."], "caution": "Some of these results are doubtful; see the notes after them.", "structure": {"origin_choice": 2, "cell": {"a": 5.411, "c": 11.984}, "sites": [["Sr", "4a", 0, 0.25, 0.125], ["Mo", "4b", 0, 0.25, 0.625], ["O", "16f", 0.1379, 0.0137, 0.7065]], "relaxed_in": "r²SCAN", "starting_structure": "a measured one from the Crystallography Open Database"}, "values": {"host_band_gap_eV": 7.02, "stable_charges": [1, 0, -1], "further_charges_may_be_stable": true, "transition_levels": [{"charges": "+1/0", "above_valence_band_eV": 2.64, "below_conduction_band_eV": 4.38}, {"charges": "0/-1", "above_valence_band_eV": 2.75, "below_conduction_band_eV": 4.27}]}, "ground_state": {"method": "r²SCAN", "program": "our DFT code", "energy_above_hull_meV_per_atom": 0, "magnetic_order": "none"}, "notes_on_the_results": {"notes": ["VASP then ran DD-RSH-CAM on five of the defect's structures and on the perfect cell, with the atoms held. Those are the states that were stable in r²SCAN or might become so, and the hybrid hasn't tested any other charge. The valence-band top is the perfect cell's highest level, moved by r²SCAN's step from its k-point to the true top, and the gap of 7.0 eV is DD-RSH-CAM's by our DFT code. DD-RSH-CAM's share of exact exchange falls from 100% at short range to 29% at long range, which is the inverse of the crystal's electronic permittivity, and is half way between at 0.3 Å. Where a band edge is made of d levels whose shell isn't full, DD-RSH-CAM's gap can be far too wide: by 1 to 3 eV in the monoxides from MnO to NiO (Liu et al., 2020, J. Phys.: Condens. Matter 32, 015502). In our tests it is 0.7 eV too wide in TiO₂, whose shell is empty, and in LiCoO₂, whose cobalt has no moment, it is 6.5 eV where HSE06 gives 4.2.", "A charge of +2 isn't counted, since in r²SCAN the last carrier at +2 lies on the host, and is repelled by the defect.", "As the Fermi level rises through the gap, the defect's charge seems to go from +2 to +1, then 0, then −1. (+2/+1) isn't settled, and came out 1.68 eV above the valence-band top and 5.34 eV below the conduction-band bottom. (+1/0) lies 2.64 eV above the valence-band top and 4.38 eV below the conduction-band bottom. (0/−1) lies 2.75 eV above the valence-band top and 4.27 eV below the conduction-band bottom.", "Counting from the valence-band top, the study from r²SCAN's energies, in HSE06's gap of 5.2 eV, has (+2/+1) at 0.60 eV; (+1/0) unsettled at 0.99 eV; (0/−1) at 1.73 eV. That puts (+2/+1) 4.64 eV and (0/−1) 3.52 eV below HSE06's conduction-band bottom. That study's energy at a charge of 0 isn't plain r²SCAN's, whose self-interaction tends to spread a carrier. The trapped hole's energy is taken from its orbital, as calculated in the same structure without that carrier. Not all of that study's levels are settled.", "At a charge of −1, it has 4 O at 1.88 Å, where Mo had 4 O at 1.77 Å. At a charge of 0, with one unpaired electron and 72% of the atoms' spin on one O, it has 4 O at 1.84 to 2.00 Å, where Mo had 4 O at 1.77 Å. At a charge of +1, it has 5 O at 1.83 to 2.22 Å, where Mo had 4 O at 1.77 Å, and lies 0.6 Å off the site, and one O atom has moved 1.0 Å off its site. At a charge of +2, with one unpaired electron and 87% of the atoms' spin on two O, it has 4 O at 1.80 to 2.12 Å, where Mo had 4 O at 1.77 Å, and lies 0.6 Å off the site, and one O atom has moved 1.3 Å off its site.", "At a charge of +2, DD-RSH-CAM leaves a force of 2.1 eV/Å, net of any in the perfect cell, on an atom, so that state might gain up to some tenths of an eV by relaxing. With self-interaction taken out, the study in r²SCAN traps a hole 1.73 eV from the valence-band top, at a charge of 0. Methods can differ by half an eV or more on such a carrier, even on one structure.", "The charge 0 is stable by only 0.05 eV, which is within this method's error, so it may not be stable at all.", "The remaining notes are on the crystal's structure and ground state.", "Learned potentials relaxed some other structures of this formula and put them higher, and DFT didn't calculate them, so one may still be lower."]}, "run_times": {"this_property": ["Our DFT code, r²SCAN DFPT permittivity and Born charges with their ground state (12 atoms, 75 k-points, 75-point k-mesh for the density and further k-points of its own for the field's response): 8 s on 16 vCPUs (AMD EPYC).", "Our DFT code, RPA@r²SCAN dielectric matrix at one q-point with its ground state (12 atoms, 4 k-points, 732 empty bands, 150 eV screening cutoff): 10 s on 16 vCPUs (AMD EPYC).", "Our DFT code, DD-RSH-CAM single point (12 atoms, 32 k-points): 21 s on 16 vCPUs (AMD EPYC).", "Our DFT code, DD-RSH-CAM's screened stand-in single point with band energies (12 atoms, 32 k-points, bands at 1 k-point): 27 s on 16 vCPUs (AMD EPYC).", "Our DFT code, r²SCAN single point (12 atoms, 75 k-points): 3 s on 4 vCPUs (AMD EPYC).", "Our DFT code, HSE06 single point with band energies (12 atoms, 32 k-points, bands at 1 k-point): 15 s on 16 vCPUs (AMD EPYC).", "Our DFT code, r²SCAN single point with band energies (12 atoms, 128 k-points, bands at 4 k-points): 11 s on 4 vCPUs (AMD EPYC).", "Our DFT code, r²SCAN DFPT Γ-point phonons, permittivity and Born charges with their ground state (12 atoms, 75 k-points, 75-point k-mesh for the density and further k-points of its own for the field's response): 11 s on 16 vCPUs (AMD EPYC).", "pydefect, finite-size charge corrections, 25 runs: 2 s each on 4 vCPUs, summing to 50 s.", "Its runs, timed or not, include those on the perfect crystal, and the semilocal search for the defect's structures."]}}